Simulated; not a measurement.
{"formula": "Ag3BiF8", "space_group": "P2", "property": "magnetic moments under pressure", "method": {"name": "r²SCAN, from cells of slightly less and more volume with the shape and atoms relaxed, at 0 K", "program": "dft", "known_error": "In our tests of r²SCAN on three strongly magnetic metals, the net moment's fall with pressure was within 12% of the measured one in two of them, but three times too small in YFe₂, and in 29 crystals whose d ln m/d ln V was 1 or more, another meta-GGA found no magnetic order in half, and typically differed by a factor of two in the rest."}, "notes": ["The values leave out spin–orbit coupling.", "The remaining notes are on the crystal's structure and ground state.", "Without a U, r²SCAN can turn an insulating oxide or halide with moments into a metal.", "r²SCAN can give a metal moments that are too large, or that the real one lacks, and can choose the wrong order."], "caution": "Some of these results are doubtful; see the notes after them.", "values": {"log_moment_slope_with_log_volume": 0.03, "hydrostatic_bulk_modulus_GPa": 19.9}, "structure": {"cell": {"a": 5.564, "b": 7.062, "c": 6.303, "beta": 116}, "sites": [["Ag", "1a", 0, 0, 0], ["Ag", "1b", 0, 0.2503, 0.5], ["Ag", "1c", 0.5, 0.4784, 0], ["Bi", "1b", 0, 0.7447, 0.5], ["F", "2e", 0.1918, 0.9987, 0.3849], ["F", "2e", 0.2078, 0.2547, 0.8721], ["F", "2e", 0.2092, 0.7069, 0.9006], ["F", "2e", 0.2695, 0.5131, 0.5404]], "relaxed_in": "r²SCAN", "starting_structure": "a calculated one from the Alexandria database"}, "ground_state": {"method": "r²SCAN", "program": "dft", "energy_above_hull_meV_per_atom": 123, "magnetic_order": "ferromagnetic"}, "notes_on_the_results": {"notes": ["With 2% less and more volume (steps of 0.02 in ln V), and the shape and atoms relaxed, in the same magnetic order, the pressure changes by +0.45 and −0.35 GPa, which is a bulk modulus of 19.9 GPa. Each 1% of volume changes a by 0.81%, b by 0.18% and c by 0.23%, and the angles too.", "The integral of the spin density's size, which is 0.18 μB per atom, changes by −0.06% when squeezed and by +0.05% when stretched, so d ln m/d ln V is 0.03. The net moment doesn't change.", "Its elastic constants didn't settle whether the structure is mechanically stable, and these results are for it with its symmetry kept.", "The remaining notes are on the crystal's structure and ground state.", "The crystal's relaxation began in space group C222 with 12 atoms in the primitive cell, and didn't keep that symmetry."]}, "run_times": {"this_property": ["r²SCAN relaxation in a fixed cell, 9 runs (24 atoms, 245 k-points, spin-polarised): from 2.3 min (2 steps) to 7.7 min (8 steps) on 16 vCPUs (AMD EPYC), summing to 45 min."]}}